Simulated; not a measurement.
{"series": "CN* → C* + N* on Rh(111)", "what_changes": "the layer that covers the face", "about": "These values are gathered from the members' own records, and the series may have further members that aren't given here. A pair of members is compared in the methods that have both. The methods disagree on it if two put it in opposite orders, each by more than any stated margin, and it's otherwise too close to tell if one is within that margin. Signs are counted likewise. A percentage is null where the mean size is within the margin. Agreement between methods doesn't show that they're right.", "quantities": [{"quantity": "the top above the reactants, in eV", "methods_and_checks": ["Plane-wave PAW DFT. rev-vdW-DF2 made the structures and vibrations, from starts that learned potentials proposed, and r²SCAN+rVV10, optB88-vdW and RPBE are single points on those structures. optB88-vdW is close kin to rev-vdW-DF2, so their agreement shows little. RPBE has no dispersion, so it binds large fragments too weakly, to the slab and to each other. A star marks what is adsorbed. Energies are electronic, with no zero-point energy unless they say so. PET-MAD ran with D3 dispersion. A covered cell keeps its whole layer, and no barrier to getting through that is counted. Against 15 barriers of small molecules on Ru, Rh, Ir and NiAl, derived from measurements (three are those of functionals that match molecular beams, one of them RPBE), the mean absolute error was 0.41 eV (46% of the mean size) in rev-vdW-DF2, 0.50 (55%) in r²SCAN+rVV10, 0.35 (39%) in optB88-vdW and 0.16 (18%) in RPBE. On average rev-vdW-DF2 put the 7 from the gas 0.56 eV (77%) too low, the 5 splittings on the surface 0.29 eV (31%) too low and the 3 recombinations 0.28 eV (22%) too high. In rev-vdW-DF2, 29 differences between them of over 0.2 eV (0.87 on average) were 58% off, and 86% had the right sign. So rev-vdW-DF2 missed our pass mark (0.2 eV and 25%, with differences under 50% off and 85% right in sign). RPBE met it. Trends between faces are barely tested. No measured case had a halogen, a precursor or a large ligand, or was on Mo or a silicide. That check is of clean faces. Among spectators only two values were checked, water's binding among O on Ru and CO's barrier to burning among O on Rh (with 0.44 of a layer, against the measured 0.5), and the mean absolute error was 0.18 eV (20% of the mean size) in rev-vdW-DF2, 0.33 (37%) in r²SCAN+rVV10, 0.18 (21%) in optB88-vdW and 0.27 (30%) in RPBE. These are too few for a pass."], "members": [{"member": "none", "rev-vdW-DF2": 1.4, "r²SCAN+rVV10": 1.47, "optB88-vdW": 1.52, "RPBE": 1.51}, {"member": "C*, 4 in the cell, or 4.0 a nm²", "note": "Its own record lists doubts. ", "rev-vdW-DF2": 1.8, "r²SCAN+rVV10": 1.92, "optB88-vdW": 1.91, "RPBE": 1.88}, {"member": "CH3C*, 5 in the cell, or 5.0 a nm²", "note": "Its own record lists doubts.", "rev-vdW-DF2": 1.94, "r²SCAN+rVV10": 1.91, "optB88-vdW": 2.11, "RPBE": 2.17}, {"member": "N*, 6 in the cell, or 6.0 a nm²", "note": "Its own record lists doubts. ", "rev-vdW-DF2": 2.26, "r²SCAN+rVV10": 2.36, "optB88-vdW": 2.37, "RPBE": 2.4}], "agreement": {"margin": 0.05, "all methods but RPBE": {"on_each_member's_sign": {"agree": 4, "disagree": 0}, "on_each_pair's_order": {"agree": 5, "disagree": 0, "too_close_to_tell": 1}}, "all methods": {"on_each_member's_sign": {"agree": 4, "disagree": 0}, "on_each_pair's_order": {"agree": 5, "disagree": 0, "too_close_to_tell": 1}}, "r²SCAN+rVV10 against rev-vdW-DF2": {"on_each_member's_sign": {"agree": 4, "disagree": 0}, "on_each_pair's_order": {"agree": 5, "disagree": 0, "too_close_to_tell": 1}, "mean_difference": 0.065, "mean_absolute_difference_as_percent_of_the_mean_size": 4.3, "mean_absolute_difference_in_changes_between_members_as_percent_of_their_mean_size": 17.6}, "optB88-vdW against rev-vdW-DF2": {"on_each_member's_sign": {"agree": 4, "disagree": 0}, "on_each_pair's_order": {"agree": 6, "disagree": 0}, "mean_difference": 0.128, "mean_absolute_difference_as_percent_of_the_mean_size": 6.9, "mean_absolute_difference_in_changes_between_members_as_percent_of_their_mean_size": 7.0}, "RPBE against rev-vdW-DF2": {"on_each_member's_sign": {"agree": 4, "disagree": 0}, "on_each_pair's_order": {"agree": 6, "disagree": 0}, "mean_difference": 0.14, "mean_absolute_difference_as_percent_of_the_mean_size": 7.6, "mean_absolute_difference_in_changes_between_members_as_percent_of_their_mean_size": 17.6}}}]}